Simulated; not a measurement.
{"formula": "BiMg2O2(PO4)", "space_group": "Cmcm", "property": "quasiparticle band gap", "method": {"name": "G₀W₀ from r²SCAN, without phonons or spin–orbit coupling, but for the values that name the coupling", "program": "dft", "known_error": "In our tests on nine simple compounds of Tl, Pb or Bi, G₀W₀ from r²SCAN was 0.3 eV too wide on average with spin–orbit coupling."}, "notes": ["For the gap with spin–orbit coupling, each band edge is moved as the coupling moves it in r²SCAN.", "Excitons absorb light below this gap: by some tens of meV in a covalent semiconductor, by up to several tenths of an eV in an oxide, and by 1 to 4 eV where molecular ions or separate groups, such as NO₂⁻ or VO₄³⁻, hold them.", "The DFT code gives the quasiparticle levels, and our own scripts extrapolate them in plane waves and k-points and interpolate them onto a denser mesh of k-points.", "Coordinates of k are in the reciprocal axes of the conventional cell."], "caution": "Some of these results are doubtful; see the notes after them.", "values": {"band_gap_eV": 6.1, "gap_type": "indirect, but nearly direct", "valence_top_at": "Γ", "conduction_bottom_at": "zone-boundary point k = (0.5, 0.5, 0)", "least_direct_gap_eV": 6.12, "least_direct_gap_at": "zone-boundary point k = (0.5, 0.5, 0)", "numerical_error_eV": 0.12, "quasiparticle_weight_at_valence_top": 0.77, "quasiparticle_weight_at_conduction_bottom": 0.85, "gap_between_the_same_states_in_r²SCAN_eV": 4.35, "gap_between_the_same_states_with_bare_exchange_eV": 13.2, "band_gap_with_spin_orbit_eV": 5.68, "gap_type_with_spin_orbit": "direct, or nearly so", "valence_top_with_spin_orbit_at": "zone-boundary point k = (0.5, 0.5, 0)", "least_direct_gap_with_spin_orbit_eV": 5.68}, "structure": {"cell": {"a": 7.802, "b": 11.939, "c": 5.285}, "sites": [["Bi", "4c", 0, 0.0969, 0.25], ["Mg", "8g", 0.1954, 0.4037, 0.25], ["P", "4c", 0, 0.698, 0.25], ["O", "8e", 0.1712, 0, 0], ["O", "8f", 0, 0.3764, 0.5079], ["O", "8g", 0.1622, 0.7691, 0.25]], "relaxed_in": "r²SCAN", "starting_structure": "a calculated one from the Materials Project"}, "ground_state": {"method": "r²SCAN", "program": "dft", "energy_above_hull_meV_per_atom": 0, "band_gap_eV": 4.3, "band_gap_with_spin_orbit_eV": 3.84, "magnetic_order": "none"}, "notes_on_the_results": {"notes": ["Other k-points, in another valley or along a flat band, lie so near an edge in energy that whether the gap is direct is too close to tell. Taken at face value, the valence band is 0.01 eV lower at the zone-boundary point k = (0.5, 0.5, 0) than at Γ, and the conduction band is about as high at a point near k = (0.54, 0, 0) as at the zone-boundary point k = (0.5, 0.5, 0).", "In r²SCAN the valence-band top is at a point near k = (0.5, 0, 0), where G₀W₀'s band is too near its own top to tell which is higher.", "In r²SCAN the conduction-band bottom is at a point near k = (0.5, 0, 0), where G₀W₀'s band is too near its own bottom to tell which is lower.", "On 32 k-points, with the screening and the empty bands cut off at 100 eV, G₀W₀'s gap is an unconverged 5.52 eV. Extrapolating the mesh, from 16 and 32 points, changes that by −0.01 eV. Extrapolating the basis, by runs with harder PAW files and cutoffs of up to 260 eV on a coarser mesh, and by a remainder that is fitted to higher cutoffs in small cells, changes it by +0.59 eV. The numerical error is about ±0.12 eV, mostly from the basis."]}, "run_times": {"this_property": ["G₀W₀@r²SCAN quasiparticle energies with their ground state, 4 runs (20 atoms): from 15 s (2 k-points, 635 bands, 100 eV screening cutoff) to 89 s (16 k-points, 635 bands, 100 eV screening cutoff) on 4 vCPUs (Intel Xeon), summing to 3.3 min.", "G₀W₀@r²SCAN quasiparticle energies with their ground state, 2 runs (20 atoms): 37 s (2 k-points, 2,427 bands, 260 eV screening cutoff) and 42 s (32 k-points, 635 bands, 100 eV screening cutoff) on 16 vCPUs (Intel Xeon).", "r²SCAN single point with band energies, 2 runs (20 atoms, 48 k-points): 14 s (bands at 2 k-points) and 19 s (bands at 7 k-points) on 4 vCPUs (Intel Xeon).", "r²SCAN+SOC single point with band energies (20 atoms, 48 k-points, with a search for the band edges over many further k-points): 23 s on 16 vCPUs (Intel Xeon).", "Together these used 43 vCPU-minutes."]}}